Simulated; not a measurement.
{"formula": "ZnInGa6", "space_group": "Pmm2", "property": "plasma frequency and Fermi velocity", "method": {"name": "r²SCAN", "program": "The DFT code and BoltzTraP2 26.3.1", "known_error": "In our tests on 28 metals, its plasma frequencies missed the measured ones by 13% in the median and were mostly too high, most of all in the magnets Fe and FeSn, at 1.7 and 2.6 times the measured."}, "caution": "Some of these results are doubtful; see the notes after them.", "structure": {"cell": {"a": 2.753, "b": 8.348, "c": 7.228}, "sites": [["Zn", "1a", 0, 0, 0], ["In", "1d", 0.5, 0.5, 0.3248], ["Ga", "1b", 0, 0.5, 0.9597], ["Ga", "1c", 0.5, 0, 0.3169], ["Ga", "2g", 0, 0.2297, 0.5077], ["Ga", "2h", 0.5, 0.2368, 0.8351]], "relaxed_in": "r²SCAN", "starting_structure": "a calculated one from the Alexandria database"}, "values": {"plasma_frequency_eV": null, "rms_fermi_velocity_1e5_m_per_s": null, "resistivity_times_mean_free_path_1e-16_ohm_m2": null}, "ground_state": {"method": "r²SCAN", "program": "dft", "energy_above_hull_meV_per_atom": 104, "magnetic_order": "none"}, "notes_on_the_results": {"notes": ["The sums over the Fermi surface are at 300 K, without spin–orbit coupling. The plasma frequency is Drude's, unscreened. All electrons are taken to have one mean free path λ, which isn't calculated. Correlations that make electrons heavier are left out. The figures below failed a check, so they are only a guide, and aren't given as values.", "The plasma frequency is 11.48 eV along a, 5.37 along b and 5.13 along c, with a root mean square of 7.89. The root-mean-square velocity is 12.0 × 10⁵ m/s. On their own k-mesh, these sums have 0.34 states per eV and atom at the Fermi level.", "The resistivity times λ is 5.17 × 10⁻¹⁶ Ω m² along a, 19.2 along b and 20.8 along c, with a harmonic mean of 10.2.", "These figures aren't quite converged: between the two densest k-meshes that were used, the lowest, the middle and the highest plasma frequency differ by 0.02, 0.06 and 0.59 eV, and their root mean square by 4%.", "These figures fail our check of the slopes at some points, where the interpolated ones are about 8% too shallow."]}, "run_times": {"this_property": ["r²SCAN single point with band energies (8 atoms, 264 k-points, bands at 90 k-points): 54 s on 4 vCPUs (Intel Xeon).", "r²SCAN single point with band energies, 15 runs (8 atoms, 264 k-points): from 10 s (bands at 224 k-points) to 2.6 min (bands at 2,115 k-points) on 16 vCPUs, summing to 16 min.", "BoltzTraP2, band interpolation and Boltzmann transport, 4 runs (8 atoms): from 10 s (6 bands, 90 irreducible k-points) to 26 s (7 bands, 1,428 irreducible k-points) on 4 vCPUs (AMD EPYC), summing to 59 s.", "BoltzTraP2, band interpolation and Boltzmann transport, 2 runs (8 atoms, 7 bands): 57 s (3,888 irreducible k-points) and 6.2 min (10,574 irreducible k-points) on 32 vCPUs (Intel Xeon).", "Together these used 8.1 vCPU-hours."]}}